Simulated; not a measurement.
{"series": "A film of polar (Pca2₁) HfO₂ (001), at the polar bulk's lattice, between W(110) electrodes", "what_changes": "the film's thickness", "about": "These values are gathered from the members' own records, and the series may have further members that aren't given here. A pair of members is compared in the methods that have both. The methods disagree on it if two put it in opposite orders, each by more than any stated margin, and it's otherwise too close to tell if one is within that margin. Signs are counted likewise. A percentage is null where the mean size is within the margin. Agreement between methods doesn't show that they're right.", "quantities": [{"quantity": "the upward polarisation in the film's middle, as a share of the bulk's at the same strain, after relaxing from the upward state", "methods_and_checks": ["Each is a shorted, periodic stack at 0 K, relaxed in r²SCAN+rVV10 in VASP from one domain, with interfaces that the learned potential PET-MAD proposed. The other methods are single points on that structure. The electrodes are strained onto the film, by amounts and in cells that can differ between members. An alloy is one ordered arrangement. A stack with an electrode of pure Fe, Co or Ni has collinear spin, and any other has no spin, even if it's magnetic. The barriers' changes on switching also miss our mark. Eight are a mean of 0.7 eV (130%) from measured ones, which is worse than guessing no change. SrRuO₃'s screening length on BaTiO₃ is 2.1 and 3.4 times two measured ones. An electrode twice as thick moved two stacks' changes by 0.05 eV (14 and 10%). Faces of nearly the same energy can have very different barriers, and the search can miss a lower one. Between HfO₂, Hf₀.₅Zr₀.₅O₂ and ZrO₂ on one electrode, beyond the usual shift between those films, 30% of the barriers differed by over 0.25 eV (14% of their mean), and the worst by 2.5 eV, which can reverse the change on switching. So such a difference may come from the face that was found, and not from the film or electrode."], "members": [{"member": "4 cation planes", "note": "It has doubts on its thinness.", "r²SCAN+rVV10": 1.12}, {"member": "6 cation planes", "note": "It has doubts on its thinness.", "r²SCAN+rVV10": 1.07}, {"member": "8 cation planes", "r²SCAN+rVV10": 1.07}, {"member": "10 cation planes", "r²SCAN+rVV10": 1.05}]}, {"quantity": "the electron barrier at the top electrode, with the polarisation pointing towards it, with HSE06's band edges, in eV", "methods_and_checks": ["Each is a shorted, periodic stack at 0 K, relaxed in r²SCAN+rVV10 in VASP from one domain, with interfaces that the learned potential PET-MAD proposed. The other methods are single points on that structure. The electrodes are strained onto the film, by amounts and in cells that can differ between members. An alloy is one ordered arrangement. A stack with an electrode of pure Fe, Co or Ni has collinear spin, and any other has no spin, even if it's magnetic. A barrier is the distance from the Fermi level to the film's band edge, extrapolated to its outermost cations along the straight line of the electrostatic potential at its middle's atoms, whose slope is the field. In a polar (001) fluorite that line is fitted with a tail from each face, which falls to 31% a plane, so its field is the one that the middle would have without the faces' distortions. The values with HSE06's edges are r²SCAN+rVV10's, moved by HSE06's shift of the edge in the film's bulk, so for one bulk their changes are r²SCAN+rVV10's own. These ideal interfaces miss our marks against measured ones, which are rough, oxidised and full of defects. Our 52 barriers with HSE06's edges are a mean of 0.6 eV (28%) off, counting three that we couldn't calculate as wholly wrong, and their changes between electrodes 0.47 eV (94%), with 71% of signs right. In GaN the Fermi level always came out too near the valence band, by up to 1.2 eV. In our own tests, HSE06 in the whole stack differed from its edges alone by a mean of 0.15 eV, and by up to 0.7 (25%). An electrode twice as thick moved two stacks' barriers by up to 0.07 eV (3%), and Quantum ESPRESSO matched VASP's PBEsol barriers to a mean of 0.01 eV (under 1%). Faces of nearly the same energy can have very different barriers, and the search can miss a lower one. Between HfO₂, Hf₀.₅Zr₀.₅O₂ and ZrO₂ on one electrode, beyond the usual shift between those films, 30% of the barriers differed by over 0.25 eV (14% of their mean), and the worst by 2.5 eV, which can reverse the change on switching. So such a difference may come from the face that was found, and not from the film or electrode."], "members": [{"member": "8 cation planes", "HSE06's edges on r²SCAN+rVV10's line-up": 2.79}, {"member": "10 cation planes", "HSE06's edges on r²SCAN+rVV10's line-up": 2.78}]}, {"quantity": "the electron barrier at the top electrode, with the polarisation pointing towards it, in eV", "methods_and_checks": ["Each is a shorted, periodic stack at 0 K, relaxed in r²SCAN+rVV10 in VASP from one domain, with interfaces that the learned potential PET-MAD proposed. The other methods are single points on that structure. The electrodes are strained onto the film, by amounts and in cells that can differ between members. An alloy is one ordered arrangement. A stack with an electrode of pure Fe, Co or Ni has collinear spin, and any other has no spin, even if it's magnetic. A barrier is the distance from the Fermi level to the film's band edge, extrapolated to its outermost cations along the straight line of the electrostatic potential at its middle's atoms, whose slope is the field. In a polar (001) fluorite that line is fitted with a tail from each face, which falls to 31% a plane, so its field is the one that the middle would have without the faces' distortions. These ideal interfaces miss our marks against measured ones, which are rough, oxidised and full of defects. Our 52 barriers with HSE06's edges are a mean of 0.6 eV (28%) off, counting three that we couldn't calculate as wholly wrong, and their changes between electrodes 0.47 eV (94%), with 71% of signs right. In GaN the Fermi level always came out too near the valence band, by up to 1.2 eV. In our own tests, HSE06 in the whole stack differed from its edges alone by a mean of 0.15 eV, and by up to 0.7 (25%). An electrode twice as thick moved two stacks' barriers by up to 0.07 eV (3%), and Quantum ESPRESSO matched VASP's PBEsol barriers to a mean of 0.01 eV (under 1%). Faces of nearly the same energy can have very different barriers, and the search can miss a lower one. Between HfO₂, Hf₀.₅Zr₀.₅O₂ and ZrO₂ on one electrode, beyond the usual shift between those films, 30% of the barriers differed by over 0.25 eV (14% of their mean), and the worst by 2.5 eV, which can reverse the change on switching. So such a difference may come from the face that was found, and not from the film or electrode."], "members": [{"member": "8 cation planes", "r²SCAN+rVV10": 2.36, "PBEsol": 2.06, "LDA": 1.96, "RPBE": 2.19, "TASK": 2.86}, {"member": "10 cation planes", "r²SCAN+rVV10": 2.36, "PBEsol": 2.04, "LDA": 1.96, "RPBE": 2.18, "TASK": 2.87}], "agreement": {"margin": 0.05, "all methods": {"on_each_member's_sign": {"agree": 2, "disagree": 0}, "on_each_pair's_order": {"agree": 0, "disagree": 0, "too_close_to_tell": 1}}, "PBEsol against r²SCAN+rVV10": {"on_each_member's_sign": {"agree": 2, "disagree": 0}, "on_each_pair's_order": {"agree": 0, "disagree": 0, "too_close_to_tell": 1}, "mean_difference": -0.31, "mean_absolute_difference_as_percent_of_the_mean_size": 13.1, "mean_absolute_difference_in_changes_between_members_as_percent_of_their_mean_size": null}, "LDA against r²SCAN+rVV10": {"on_each_member's_sign": {"agree": 2, "disagree": 0}, "on_each_pair's_order": {"agree": 0, "disagree": 0, "too_close_to_tell": 1}, "mean_difference": -0.4, "mean_absolute_difference_as_percent_of_the_mean_size": 16.9, "mean_absolute_difference_in_changes_between_members_as_percent_of_their_mean_size": null}, "RPBE against r²SCAN+rVV10": {"on_each_member's_sign": {"agree": 2, "disagree": 0}, "on_each_pair's_order": {"agree": 0, "disagree": 0, "too_close_to_tell": 1}, "mean_difference": -0.175, "mean_absolute_difference_as_percent_of_the_mean_size": 7.4, "mean_absolute_difference_in_changes_between_members_as_percent_of_their_mean_size": null}, "TASK against r²SCAN+rVV10": {"on_each_member's_sign": {"agree": 2, "disagree": 0}, "on_each_pair's_order": {"agree": 0, "disagree": 0, "too_close_to_tell": 1}, "mean_difference": 0.505, "mean_absolute_difference_as_percent_of_the_mean_size": 21.4, "mean_absolute_difference_in_changes_between_members_as_percent_of_their_mean_size": null}}}, {"quantity": "the electron barrier at the top electrode, with the polarisation pointing away from it, with HSE06's band edges, in eV", "methods_and_checks": ["Each is a shorted, periodic stack at 0 K, relaxed in r²SCAN+rVV10 in VASP from one domain, with interfaces that the learned potential PET-MAD proposed. The other methods are single points on that structure. The electrodes are strained onto the film, by amounts and in cells that can differ between members. An alloy is one ordered arrangement. A stack with an electrode of pure Fe, Co or Ni has collinear spin, and any other has no spin, even if it's magnetic. A barrier is the distance from the Fermi level to the film's band edge, extrapolated to its outermost cations along the straight line of the electrostatic potential at its middle's atoms, whose slope is the field. In a polar (001) fluorite that line is fitted with a tail from each face, which falls to 31% a plane, so its field is the one that the middle would have without the faces' distortions. The values with HSE06's edges are r²SCAN+rVV10's, moved by HSE06's shift of the edge in the film's bulk, so for one bulk their changes are r²SCAN+rVV10's own. These ideal interfaces miss our marks against measured ones, which are rough, oxidised and full of defects. Our 52 barriers with HSE06's edges are a mean of 0.6 eV (28%) off, counting three that we couldn't calculate as wholly wrong, and their changes between electrodes 0.47 eV (94%), with 71% of signs right. In GaN the Fermi level always came out too near the valence band, by up to 1.2 eV. In our own tests, HSE06 in the whole stack differed from its edges alone by a mean of 0.15 eV, and by up to 0.7 (25%). An electrode twice as thick moved two stacks' barriers by up to 0.07 eV (3%), and Quantum ESPRESSO matched VASP's PBEsol barriers to a mean of 0.01 eV (under 1%). Faces of nearly the same energy can have very different barriers, and the search can miss a lower one. Between HfO₂, Hf₀.₅Zr₀.₅O₂ and ZrO₂ on one electrode, beyond the usual shift between those films, 30% of the barriers differed by over 0.25 eV (14% of their mean), and the worst by 2.5 eV, which can reverse the change on switching. So such a difference may come from the face that was found, and not from the film or electrode."], "members": [{"member": "8 cation planes", "HSE06's edges on r²SCAN+rVV10's line-up": 2.3}, {"member": "10 cation planes", "HSE06's edges on r²SCAN+rVV10's line-up": 2.3}]}, {"quantity": "the electron barrier at the top electrode, with the polarisation pointing away from it, in eV", "methods_and_checks": ["Each is a shorted, periodic stack at 0 K, relaxed in r²SCAN+rVV10 in VASP from one domain, with interfaces that the learned potential PET-MAD proposed. The other methods are single points on that structure. The electrodes are strained onto the film, by amounts and in cells that can differ between members. An alloy is one ordered arrangement. A stack with an electrode of pure Fe, Co or Ni has collinear spin, and any other has no spin, even if it's magnetic. A barrier is the distance from the Fermi level to the film's band edge, extrapolated to its outermost cations along the straight line of the electrostatic potential at its middle's atoms, whose slope is the field. In a polar (001) fluorite that line is fitted with a tail from each face, which falls to 31% a plane, so its field is the one that the middle would have without the faces' distortions. These ideal interfaces miss our marks against measured ones, which are rough, oxidised and full of defects. Our 52 barriers with HSE06's edges are a mean of 0.6 eV (28%) off, counting three that we couldn't calculate as wholly wrong, and their changes between electrodes 0.47 eV (94%), with 71% of signs right. In GaN the Fermi level always came out too near the valence band, by up to 1.2 eV. In our own tests, HSE06 in the whole stack differed from its edges alone by a mean of 0.15 eV, and by up to 0.7 (25%). An electrode twice as thick moved two stacks' barriers by up to 0.07 eV (3%), and Quantum ESPRESSO matched VASP's PBEsol barriers to a mean of 0.01 eV (under 1%). Faces of nearly the same energy can have very different barriers, and the search can miss a lower one. Between HfO₂, Hf₀.₅Zr₀.₅O₂ and ZrO₂ on one electrode, beyond the usual shift between those films, 30% of the barriers differed by over 0.25 eV (14% of their mean), and the worst by 2.5 eV, which can reverse the change on switching. So such a difference may come from the face that was found, and not from the film or electrode."], "members": [{"member": "8 cation planes", "r²SCAN+rVV10": 1.88, "PBEsol": 1.61, "LDA": 1.52, "RPBE": 1.73, "TASK": 2.35}, {"member": "10 cation planes", "r²SCAN+rVV10": 1.87, "PBEsol": 1.59, "LDA": 1.52, "RPBE": 1.73, "TASK": 2.34}], "agreement": {"margin": 0.05, "all methods": {"on_each_member's_sign": {"agree": 2, "disagree": 0}, "on_each_pair's_order": {"agree": 0, "disagree": 0, "too_close_to_tell": 1}}, "PBEsol against r²SCAN+rVV10": {"on_each_member's_sign": {"agree": 2, "disagree": 0}, "on_each_pair's_order": {"agree": 0, "disagree": 0, "too_close_to_tell": 1}, "mean_difference": -0.275, "mean_absolute_difference_as_percent_of_the_mean_size": 14.7, "mean_absolute_difference_in_changes_between_members_as_percent_of_their_mean_size": null}, "LDA against r²SCAN+rVV10": {"on_each_member's_sign": {"agree": 2, "disagree": 0}, "on_each_pair's_order": {"agree": 0, "disagree": 0, "too_close_to_tell": 1}, "mean_difference": -0.355, "mean_absolute_difference_as_percent_of_the_mean_size": 18.9, "mean_absolute_difference_in_changes_between_members_as_percent_of_their_mean_size": null}, "RPBE against r²SCAN+rVV10": {"on_each_member's_sign": {"agree": 2, "disagree": 0}, "on_each_pair's_order": {"agree": 0, "disagree": 0, "too_close_to_tell": 1}, "mean_difference": -0.145, "mean_absolute_difference_as_percent_of_the_mean_size": 7.7, "mean_absolute_difference_in_changes_between_members_as_percent_of_their_mean_size": null}, "TASK against r²SCAN+rVV10": {"on_each_member's_sign": {"agree": 2, "disagree": 0}, "on_each_pair's_order": {"agree": 0, "disagree": 0, "too_close_to_tell": 1}, "mean_difference": 0.47, "mean_absolute_difference_as_percent_of_the_mean_size": 25.1, "mean_absolute_difference_in_changes_between_members_as_percent_of_their_mean_size": null}}}, {"quantity": "the top electrode's electron barrier with the polarisation pointing away from it, less that with it pointing towards it, in eV", "methods_and_checks": ["Each is a shorted, periodic stack at 0 K, relaxed in r²SCAN+rVV10 in VASP from one domain, with interfaces that the learned potential PET-MAD proposed. The other methods are single points on that structure. The electrodes are strained onto the film, by amounts and in cells that can differ between members. An alloy is one ordered arrangement. A stack with an electrode of pure Fe, Co or Ni has collinear spin, and any other has no spin, even if it's magnetic. A barrier is the distance from the Fermi level to the film's band edge, extrapolated to its outermost cations along the straight line of the electrostatic potential at its middle's atoms, whose slope is the field. In a polar (001) fluorite that line is fitted with a tail from each face, which falls to 31% a plane, so its field is the one that the middle would have without the faces' distortions. A cubic electrode on a perovskite starts from one registry in both polarities, and otherwise each polarity has its own lowest interfaces. A change in their bonding can outweigh the imperfect screening, and reverse the sign. The barriers' changes on switching also miss our mark. Eight are a mean of 0.7 eV (130%) from measured ones, which is worse than guessing no change. SrRuO₃'s screening length on BaTiO₃ is 2.1 and 3.4 times two measured ones. An electrode twice as thick moved two stacks' changes by 0.05 eV (14 and 10%). Faces of nearly the same energy can have very different barriers, and the search can miss a lower one. Between HfO₂, Hf₀.₅Zr₀.₅O₂ and ZrO₂ on one electrode, beyond the usual shift between those films, 30% of the barriers differed by over 0.25 eV (14% of their mean), and the worst by 2.5 eV, which can reverse the change on switching. So such a difference may come from the face that was found, and not from the film or electrode."], "members": [{"member": "8 cation planes", "r²SCAN+rVV10": -0.48, "PBEsol": -0.45, "LDA": -0.44, "RPBE": -0.46, "TASK": -0.51}, {"member": "10 cation planes", "r²SCAN+rVV10": -0.48, "PBEsol": -0.44, "LDA": -0.44, "RPBE": -0.45, "TASK": -0.52}], "agreement": {"margin": 0.05, "all methods": {"on_each_member's_sign": {"agree": 2, "disagree": 0}, "on_each_pair's_order": {"agree": 0, "disagree": 0, "too_close_to_tell": 1}}, "PBEsol against r²SCAN+rVV10": {"on_each_member's_sign": {"agree": 2, "disagree": 0}, "on_each_pair's_order": {"agree": 0, "disagree": 0, "too_close_to_tell": 1}, "mean_difference": 0.035, "mean_absolute_difference_as_percent_of_the_mean_size": 7.3, "mean_absolute_difference_in_changes_between_members_as_percent_of_their_mean_size": null}, "LDA against r²SCAN+rVV10": {"on_each_member's_sign": {"agree": 2, "disagree": 0}, "on_each_pair's_order": {"agree": 0, "disagree": 0, "too_close_to_tell": 1}, "mean_difference": 0.04, "mean_absolute_difference_as_percent_of_the_mean_size": 8.3, "mean_absolute_difference_in_changes_between_members_as_percent_of_their_mean_size": null}, "RPBE against r²SCAN+rVV10": {"on_each_member's_sign": {"agree": 2, "disagree": 0}, "on_each_pair's_order": {"agree": 0, "disagree": 0, "too_close_to_tell": 1}, "mean_difference": 0.025, "mean_absolute_difference_as_percent_of_the_mean_size": 5.2, "mean_absolute_difference_in_changes_between_members_as_percent_of_their_mean_size": null}, "TASK against r²SCAN+rVV10": {"on_each_member's_sign": {"agree": 2, "disagree": 0}, "on_each_pair's_order": {"agree": 0, "disagree": 0, "too_close_to_tell": 1}, "mean_difference": -0.035, "mean_absolute_difference_as_percent_of_the_mean_size": 7.3, "mean_absolute_difference_in_changes_between_members_as_percent_of_their_mean_size": null}}}, {"quantity": "the top electrode's effective screening length, in Å", "methods_and_checks": ["Each is a shorted, periodic stack at 0 K, relaxed in r²SCAN+rVV10 in VASP from one domain, with interfaces that the learned potential PET-MAD proposed. The other methods are single points on that structure. The electrodes are strained onto the film, by amounts and in cells that can differ between members. An alloy is one ordered arrangement. A stack with an electrode of pure Fe, Co or Ni has collinear spin, and any other has no spin, even if it's magnetic. A barrier is the distance from the Fermi level to the film's band edge, extrapolated to its outermost cations along the straight line of the electrostatic potential at its middle's atoms, whose slope is the field. In a polar (001) fluorite that line is fitted with a tail from each face, which falls to 31% a plane, so its field is the one that the middle would have without the faces' distortions. The effective screening length is ε₀ times the barrier's change on switching, over the displacement field's. A cubic electrode on a perovskite starts from one registry in both polarities, and otherwise each polarity has its own lowest interfaces. A change in their bonding can outweigh the imperfect screening, and reverse the sign. The barriers' changes on switching also miss our mark. Eight are a mean of 0.7 eV (130%) from measured ones, which is worse than guessing no change. SrRuO₃'s screening length on BaTiO₃ is 2.1 and 3.4 times two measured ones. An electrode twice as thick moved two stacks' changes by 0.05 eV (14 and 10%). Faces of nearly the same energy can have very different barriers, and the search can miss a lower one. Between HfO₂, Hf₀.₅Zr₀.₅O₂ and ZrO₂ on one electrode, beyond the usual shift between those films, 30% of the barriers differed by over 0.25 eV (14% of their mean), and the worst by 2.5 eV, which can reverse the change on switching. So such a difference may come from the face that was found, and not from the film or electrode."], "members": [{"member": "8 cation planes", "r²SCAN+rVV10": -0.036}, {"member": "10 cation planes", "r²SCAN+rVV10": -0.037}]}, {"quantity": "the field along the polarisation, in MV/cm", "methods_and_checks": ["Each is a shorted, periodic stack at 0 K, relaxed in r²SCAN+rVV10 in VASP from one domain, with interfaces that the learned potential PET-MAD proposed. The other methods are single points on that structure. The electrodes are strained onto the film, by amounts and in cells that can differ between members. An alloy is one ordered arrangement. A stack with an electrode of pure Fe, Co or Ni has collinear spin, and any other has no spin, even if it's magnetic. A barrier is the distance from the Fermi level to the film's band edge, extrapolated to its outermost cations along the straight line of the electrostatic potential at its middle's atoms, whose slope is the field. In a polar (001) fluorite that line is fitted with a tail from each face, which falls to 31% a plane, so its field is the one that the middle would have without the faces' distortions. A cubic electrode on a perovskite starts from one registry in both polarities, and otherwise each polarity has its own lowest interfaces. A change in their bonding can outweigh the imperfect screening, and reverse the sign. The barriers' changes on switching also miss our mark. Eight are a mean of 0.7 eV (130%) from measured ones, which is worse than guessing no change. SrRuO₃'s screening length on BaTiO₃ is 2.1 and 3.4 times two measured ones. An electrode twice as thick moved two stacks' changes by 0.05 eV (14 and 10%). Faces of nearly the same energy can have very different barriers, and the search can miss a lower one. Between HfO₂, Hf₀.₅Zr₀.₅O₂ and ZrO₂ on one electrode, beyond the usual shift between those films, 30% of the barriers differed by over 0.25 eV (14% of their mean), and the worst by 2.5 eV, which can reverse the change on switching. So such a difference may come from the face that was found, and not from the film or electrode."], "members": [{"member": "8 cation planes", "r²SCAN+rVV10": 2.75, "PBEsol": 2.57, "LDA": 2.54, "RPBE": 2.62, "TASK": 2.93}, {"member": "10 cation planes", "r²SCAN+rVV10": 2.14, "PBEsol": 1.96, "LDA": 1.93, "RPBE": 2.01, "TASK": 2.31}], "agreement": {"margin": 0.3, "all methods": {"on_each_member's_sign": {"agree": 2, "disagree": 0}, "on_each_pair's_order": {"agree": 1, "disagree": 0}}, "PBEsol against r²SCAN+rVV10": {"on_each_member's_sign": {"agree": 2, "disagree": 0}, "on_each_pair's_order": {"agree": 1, "disagree": 0}, "mean_difference": -0.18, "mean_absolute_difference_as_percent_of_the_mean_size": 7.4, "mean_absolute_difference_in_changes_between_members_as_percent_of_their_mean_size": 0.0}, "LDA against r²SCAN+rVV10": {"on_each_member's_sign": {"agree": 2, "disagree": 0}, "on_each_pair's_order": {"agree": 1, "disagree": 0}, "mean_difference": -0.21, "mean_absolute_difference_as_percent_of_the_mean_size": 8.6, "mean_absolute_difference_in_changes_between_members_as_percent_of_their_mean_size": 0.0}, "RPBE against r²SCAN+rVV10": {"on_each_member's_sign": {"agree": 2, "disagree": 0}, "on_each_pair's_order": {"agree": 1, "disagree": 0}, "mean_difference": -0.13, "mean_absolute_difference_as_percent_of_the_mean_size": 5.3, "mean_absolute_difference_in_changes_between_members_as_percent_of_their_mean_size": 0.0}, "TASK against r²SCAN+rVV10": {"on_each_member's_sign": {"agree": 2, "disagree": 0}, "on_each_pair's_order": {"agree": 1, "disagree": 0}, "mean_difference": 0.175, "mean_absolute_difference_as_percent_of_the_mean_size": 7.2, "mean_absolute_difference_in_changes_between_members_as_percent_of_their_mean_size": 1.6}}}]}